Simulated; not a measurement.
{"formula": "YCuOSe", "space_group": "P4/nmm", "property": "point defect", "of": {"defect": "O on Se's site"}, "method": {"name": "r²SCAN supercell at one k-point, searched from several starting structures in PBEsol, corrected for its size, and set against HSE06's band edges", "program": "VASP 6.6.1, with our DFT code for the band edges and the permittivity, and pydefect 0.10.1 for the correction"}, "notes": ["Charges from +2 to −2 were calculated, in a supercell of 64 atoms whose images lie 11.0 Å apart. There, at one mean-value k-point, away from Γ, VASP relaxed 19 defect structures with PBEsol, and then, with r²SCAN, the best at each charge that the defect held. A relaxation stops, often at its first step in the second functional, once it is predicted to gain under 4 meV more in the first or 8 meV in the second, and that gain is counted. One that runs out of steps may have up to 50 meV left. The size correction (after Kumagai and Oba) uses a static permittivity of 14 to 21 by axis.", "O₂ is taken as no richer than at 1000 K and 1 bar, and all else is at 0 K.", "An electron that might trap itself beside it wasn't sought. Only the nearest neighbours are listed, so longer bonds may be left out. HSE06 often makes so wide a gap too narrow, by a few tenths of an eV or, in the widest, by over 2 eV, so levels may lie further from one edge or both than is given, and one just inside the true gap may be missed. The edges' error also passes into the formation energies of charged states, and of those with a shallow or localised carrier.", "The remaining notes are on the crystal's structure and ground state.", "r²SCAN puts Cu's and Ag's filled d levels too high, so such a compound's gap is typically 0.6 to 1.1 eV too narrow, and can close."], "values": {"host_band_gap_eV": 2.43, "stable_charges": [0, -2], "further_charges_may_be_stable": true, "transition_levels": [{"charges": "0/-2", "above_valence_band_eV": 1.5, "below_conduction_band_eV": 0.93}], "formation_energy_with_fermi_level_at_valence_band_top_eV": {"0": 2.19, "-1": 3.76, "-2": 5.18}, "formation_energy_with_fermi_level_in_mid_gap_eV": 2.19, "growth_for_these_energies": {"favours_the_defect": "most", "chemical_potentials_from_elements_at_0_K_eV": {"O": -2.73, "Se": -0.48}, "in_equilibrium_with": ["the phases into which the crystal would decompose, in its place", "solid Y₂O₂Se from the Materials Project", "solid Y₂O₃ from the Materials Project"]}, "opposite_growth": {"chemical_potentials_from_elements_at_0_K_eV": {"O": -3.54, "Se": -0.48}, "in_equilibrium_with": ["the phases into which the crystal would decompose, in its place", "solid Y₂O₂Se from the Materials Project", "solid Y₂Se₃ from the Materials Project"], "adds_to_formation_energy_eV": 0.8}, "capture_of_a_carrier": {"charge_before": -2, "captures": "hole", "zero_phonon_line_eV": 1.42, "relaxation_energy_eV": 0.49, "mean_phonon_energy_meV": 22, "huang_rhys_factor": 22.4, "classical_barrier_to_nonradiative_capture_eV": 0.45, "emission_peak_if_radiative_eV": 0.93, "emission_width_at_300_K_eV": 0.39}}, "structure": {"origin_choice": 2, "cell": {"a": 3.872, "c": 8.737}, "sites": [["Y", "2c", 0.25, 0.25, 0.3723], ["Cu", "2a", 0.75, 0.25, 0], ["O", "2b", 0.75, 0.25, 0.5], ["Se", "2c", 0.25, 0.25, 0.8185]], "relaxed_in": "r²SCAN", "starting_structure": "a calculated one from the Materials Cloud three-dimensional crystals database, as copied in the data set Massive Atomic Diversity"}, "ground_state": {"method": "r²SCAN", "program": "our DFT code", "energy_above_hull_meV_per_atom": 13, "magnetic_order": "none"}, "notes_on_the_results": {"notes": ["Aligned by the mean electrostatic potential, HSE06's valence-band top lies 0.61 eV below r²SCAN's, and its conduction-band bottom 0.06 eV above r²SCAN's, whose gap is 1.77 eV with the supercell's settings. Unless it is said below, a deep level stays put while those edges move, so its depth changes by that edge's shift.", "The level (0/−2) takes more than one electron at once, but there the charge −1 lies 0.07 eV higher, so near that a negative U isn't shown.", "At a charge of 0, it has 2 Cu at 1.91 Å and 3 Y at 2.28 to 3.29 Å, where Se had 4 Cu at 2.50 Å and 4 Y at 3.20 Å (of which 1 Y is now 3.97 Å away and 2 Cu are now 3.44 to 3.50 Å away), and lies 0.9 Å off the site. At a charge of −2, it has 2 Cu at 1.84 to 1.95 Å and 2 Y at 2.19 to 2.30 Å, where Se had 4 Cu at 2.50 Å and 4 Y at 3.20 Å (of which 2 Y are now 4.01 to 4.14 Å away and 2 Cu are now 3.37 to 4.07 Å away), and lies 1.5 Å off the site, and one Cu atom has moved 2.3 Å towards the defect's site.", "These energies put the crystal 13 meV per atom above its competing phases of other formulas, which is within the functional's error, so it is taken as level with them, which narrows the chemical potentials' range or fixes them.", "At a charge of −2 the defect can capture a hole from the valence-band top, which frees 1.42 eV. The atoms then move, by 6.9 amu^½ Å in mass-weighted distance, and give 0.49 eV to phonons, so the emission peaks at 0.93 eV. Of that relaxation, 0.16 eV is the correction for the cell's size, mostly for the ions' polarisation beyond it. The motion and its forces are only those within the cell. By the forces that set off that motion, the phonons' mean energy is 22 meV, and so the Huang–Rhys factor is 22. That makes the band 0.24 eV wide at half its height in the cold, and 0.39 eV at 300 K. The two states' parabolas cross 0.45 eV up, which is the classical barrier to capture without light. Any error in HSE06's gap passes into these energies. This capture is at the level (−1/−2), 1.42 eV above the valence-band top and 1.01 eV below the conduction-band bottom. That isn't among the levels above, since the state at a charge of −1 misses being stable by 0.07 eV where it comes nearest. In that state, with one unpaired electron and 55% of the atoms' spin on two Cu and one O, it has 2 Cu at 1.81 to 2.04 Å and 2 Y at 2.25 to 2.33 Å, where Se had 4 Cu at 2.50 Å and 4 Y at 3.20 Å (of which 2 Y are now 3.93 to 4.01 Å away and 2 Cu are now 3.29 to 4.08 Å away), and lies 1.3 Å off the site, and one Cu atom has moved 2.3 Å towards the defect's site. Stiff modes rule the phonons' mean energy, so the Huang–Rhys factor is a lower bound. In our tests in GaN, this method's emission peaks were 0.15 to 0.9 eV too low."], "on_the_method": {"known_error": "This sort of defect wasn't checked systematically, but donors' levels deeper than 0.1 eV were 0.4 eV from measured ones on average, and anion vacancies' 0.6 eV; formation energies were 0.5 eV off for Schottky and Frenkel pairs, nearly all in halides, and a like calculation of neutral oxygen vacancies was 0.8 eV off."}}, "run_times": {"this_property": ["Our DFT code, r²SCAN single point (8 atoms, 72 k-points): 7 s on 4 vCPUs (AMD EPYC).", "Our DFT code, HSE06 single point with band energies (8 atoms, 72 k-points, bands at 1 k-point): 24 s on 16 vCPUs (AMD EPYC).", "Our DFT code, r²SCAN single point with band energies (8 atoms, 128 k-points, bands at 4 k-points): 8 s on 4 vCPUs (AMD EPYC).", "Our DFT code, r²SCAN DFPT Γ-point phonons, permittivity and Born charges with their ground state (8 atoms, 100 k-points, further k-points of its own for the field's response): 24 s on 16 vCPUs (AMD EPYC).", "pydefect, finite-size charge corrections, 19 runs: 2 to 3 s each on 4 vCPUs (AMD EPYC), summing to 43 s.", "Its runs, timed or not, include those on the perfect crystal, and any on an element, but not those behind its hull of competing phases."]}}